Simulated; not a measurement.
{"formula": "Cu3(PO4)2", "space_group": "P2_1/c", "property": "magnetic ground state among collinear orders", "method": {"name": "r²SCAN+U (U = 3 eV on Cu)", "program": "dft", "known_error": "It can choose the wrong order, or give one to a crystal that really has none, and on three antiferromagnets of divalent Cu in our tests, r²SCAN with a U made the strongest coupling 1.3 to 1.9 times the measured one. Its competing phases and elements may have used any of our builds. Put on one zero, their energies agreed within 0.13 meV per atom in nine of ten, but about one magnetic run in fifty ended in another state."}, "notes": ["The moments are spins alone, and a site's is that within a sphere whose radius is about 0.4 of its atom's shortest bond.", "A label such as Cu1 counts that element's sites, in the structure's order.", "In our tests on ten oxides and oxychlorides of divalent Cu, the gap in r²SCAN with a U missed measured ones by 0.4 eV on average, and was from 1.0 too narrow to 0.4 too wide."], "caution": "Some of these results are doubtful; see the notes after them.", "structure": {"cell": {"a": 5.244, "b": 11.342, "c": 4.952, "beta": 111.72}, "sites": [["Cu", "2a", 0, 0, 0], ["Cu", "4e", 0.3691, 0.1577, 0.7397], ["P", "4e", 0.2439, 0.6166, 0.1123], ["O", "4e", 0.0142, 0.1847, 0.4228], ["O", "4e", 0.2394, -0.0001, 0.7816], ["O", "4e", 0.2792, 0.5841, 0.8245], ["O", "4e", 0.5052, 0.6836, 0.3093]], "relaxed_in": "r²SCAN+U (U = 3 eV on Cu)", "starting_structure": "a guess, made by putting other elements into another crystal's structure, and relaxing or resizing it with learned potentials"}, "values": {"magnetic_order": "antiferromagnetic", "kind_of_order_is_decided_in_this_method": false, "net_moment_μB_per_formula_unit": 0.0, "site_moments_μB": {"Cu1": [0.72, -0.72], "Cu2": [0.75, -0.75], "O1": [0.05, -0.05], "O3": [0.04, -0.04]}, "list_of_orders": [{"order": "the ground state's order (spins opposed in all of the Cu1–Cu2 pairs at 3.23 Å, all of the Cu2–Cu2 pairs at 3.24 Å and none of the Cu1–Cu2 pairs at 4.30 Å)", "energy_meV_per_magnetic_atom": -5.6}, {"order": "spins opposed in all of the Cu1–Cu2 pairs at 3.23 Å, none of the Cu2–Cu2 pairs at 3.24 Å and all of the Cu1–Cu2 pairs at 4.30 Å", "energy_meV_per_magnetic_atom": -5.3}, {"order": "spins opposed in 3/4 of the Cu1–Cu2 pairs at 3.23 Å, half of the Cu2–Cu2 pairs at 3.24 Å and 1/4 of the Cu1–Cu2 pairs at 4.30 Å", "energy_meV_per_magnetic_atom": -4.3}, {"order": "parallel spins", "energy_meV_per_magnetic_atom": 0}]}, "ground_state": {"method": "r²SCAN+U", "program": "dft", "energy_above_hull_meV_per_atom": 6}, "notes_on_the_results": {"notes": ["By their coarse meshes of k-points, the list's energies can be several meV off.", "The crystal lies 6 meV per atom above another structure of this formula, one from the Materials Project in space group P-1.", "The magnetic order is undecided, since the lowest states are too close to rank with confidence. One of them has a net moment of 1.0 μB per formula unit, and the values are for another. Spins are opposed in all of the Cu1–Cu2 pairs at 3.23 Å and in all of the Cu2–Cu2 pairs at 3.24 Å. The spins form alternating (010) layers, 1.8 to 2.1 Å apart.", "This is the lowest state found from 21 collinear starts. The list's distances and energies, per Cu, are from rougher runs with fewer k-points, on the structure relaxed from parallel spins. With the full k-points, and relaxed only where that promised a gain, this state lies 5.6 meV per Cu below parallel spins. Relaxing this order promised next to no gain, so its structure is the one to which the parallel start relaxed. The gap depends on the order: in r²SCAN+U and on the same k-points, another state, with a net moment of 1.0 μB per formula unit, has a gap that is 0.16 eV narrower. The list leaves out further states, from −4.3 up.", "The electrons with a U may settle in several states, and this is the lowest that a search found in this cell."]}}